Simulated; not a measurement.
{"formula": "NbSn3", "space_group": "Imm2", "property": "optical response and colour of a metal", "method": {"name": "r²SCAN", "program": "dft", "known_error": "In our tests on 21 metals, its reflectance near 633 nm missed the measured one by 4 percentage points in the median, but by 19 to 28 in copper, TiN and AuAl₂, and in an earlier test by 38 in VN."}, "notes": ["The spectrum is that of independent particles, without local fields or spin–orbit coupling. The free electrons' damping isn't calculated, but taken as 0.1 eV. The transitions between bands are smeared by 0.1 eV, and their lifetimes, which would smooth peaks and dips, are left out.", "A reflectance is a flat surface's at normal incidence, and the colour is that of its mirror reflection in daylight. They and ε are means over polarisations. The film is free-standing and has that mean ε, and the sunlight is AM1.5G. The sphere is far smaller than the wavelength, and a value for a range is a mean over photon energy.", "The lowest plasmon is taken as the first energy at which ε₁ rises through zero with an ε₂ under 2, or under 5 if that zero is sharp. The strongest peak of energy loss can lie far higher. Over 8 eV ε₁ often grazes zero, so the plasmon can be many eV wide, and another zero could have counted. Its energy hasn't been tested against measurement.", "The remaining notes are on the crystal's structure and ground state.", "r²SCAN puts grey tin, the reference for Sn, about 0.1 eV per atom too far below white tin, the metal (against the real difference in Mehl et al., arXiv:2010.07168). So a metal's formation energy can be about 0.1 eV too high for each Sn atom, as our fit to measured intermetallics also finds, with a wide scatter. That changes its energy above the hull only where elemental Sn is a competing phase."], "structure": {"cell": {"a": 3.177, "b": 8.684, "c": 6.791}, "sites": [["Nb", "2a", 0, 0, 0], ["Sn", "2b", 0, 0.5, 0.1521], ["Sn", "4d", 0, 0.313, 0.7854]], "relaxed_in": "r²SCAN", "starting_structure": "a calculated one from the Alexandria database"}, "values": {"unscreened_plasma_energy_of_free_electrons_eV": 4.64, "least_unscreened_plasma_energy_over_polarisations_eV": 3.41, "polarisation_of_plasmon_and_onset": "along a", "lowest_plasmon_eV": 15.38, "interband_onset_eV": null, "reflectance_percent": {"450 nm": 60, "550 nm": 54, "633 nm": 55, "650 nm": 54}, "permittivity_at_633_nm": {"ε1": 14, "ε2": 30}, "interband_ε2": {"0.5 eV": 22, "0.75 eV": 16, "1 eV": 17, "1.25 eV": 19, "1.5 eV": 19, "2 eV": 29, "3 eV": 27, "5 eV": 8.7}, "colour_CIELAB": {"L*": 79, "a*": 3, "b*": -5, "C*": 5}, "sunlight_absorbed_by_an_opaque_piece_percent": 44, "daylight_through_a_10_nm_film_percent": 15, "width_of_hyperbolic_range_eV": 0.07, "absorption_of_a_small_sphere_in_water_um2_per_um3": {"400 to 700 nm": 7.5, "700 to 1350 nm": 4.4}, "mean_interband_ε2_from_800_to_2500_nm": 18}, "ground_state": {"method": "r²SCAN", "program": "dft", "energy_above_hull_meV_per_atom": 129, "magnetic_order": "none"}, "notes_on_the_results": {"notes": ["The free electrons' plasma energy is 4.64 eV (5.3 along a, 5.0 along b and 3.4 along c). The plasmon is given for light polarised along a, where the crystal conducts best. That polarisation's ε₁ first rises through zero at 1.11 eV, but with an ε₂ of 19 that is too damped to count as a plasmon. The lowest zero that is sharp, or has little loss, is the plasmon at 15.38 eV.", "Up to 8 eV, the mean ε₂ of the transitions between bands has a local peak of 34 at 2.7 eV. For light polarised along a, the ε₂ of the transitions between bands is already over 1 at 0.3 eV, the lowest energy that is looked at, so no onset is given. A clear window, in which it stays under 1 just above the plasmon, is looked for only where the plasmon lies under 5 eV.", "At 633 nm, by axis, ε is 14 + 18i along a, 10 + 34i along b and 19 + 36i along c. Depending on the polarisation, it reflects 47% along a, 59% along b and 59% along c, a contrast of 12 points.", "The absorption of a small sphere of it in water has no strong, clear peak between 0.5 and 5 eV, but rises to 42 μm² per μm³ by 5 eV. The sphere's plasmon needs ε₁ near −3.5 and a small ε₂.", "From 0.75 eV to 0.82 eV the crystal is hyperbolic: ε₁ is negative for one polarisation and positive for another, and in both larger in size than ε₂. The loss matters least at 0.78 eV, where ε is −25 + 21i along a, −18 + 26i along b and 16 + 13i along c. Its lower end is set by the positive ε₁, and just beyond it ε is 13 + 13i along c. Its upper end is set by the negative ε₁, and just beyond it ε is −19 + 20i along a.", "The remaining notes are on the crystal's structure and ground state.", "Another structure of this formula, one from Alexandria in space group Cmcm, lies 44 meV per atom below the crystal."]}, "run_times": {"this_property": ["r²SCAN single point with independent-particle optics (4 atoms, 675 k-points, 61 bands, k·p interpolation between the k-points): 73 s on 4 vCPUs (Intel Xeon)."]}}